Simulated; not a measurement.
{"formula": "Na3EuF6", "space_group": "R-3", "property": "effective masses", "method": {"name": "r²SCAN without spin–orbit coupling or phonons, as the bare bands' conductivity masses, averaged over each edge's carriers at 300 K", "program": "The DFT code and BoltzTraP2 26.3.1"}, "notes": ["A carrier's mass is the harmonic mean over directions.", "The distance to the next band is the least at one k-point, among the states within 0.1 eV of the edge.", "The masses are averaged over magnetic domains.", "A density-of-states mass is that of one band with both spins which would hold as many carriers.", "Spin–orbit coupling on its heavy atoms can change the masses markedly.", "The moments are held in their order, which a real crystal may have lost at 300 K. Another order, even of nearly the same energy, can halve or double a heavy mass.", "Values are capped at 50 mₑ. A heavier mass is only rough, and the interpolation's noise can make it far too light.", "Coordinates of k are in the reciprocal axes of the conventional cell.", "The remaining notes are on the crystal's structure and ground state.", "r²SCAN puts Eu's filled 4f levels too high, which narrows the gap of a compound of divalent Eu or closes it, and its volume can be 5% too small. It also binds trivalent Eu too weakly, by about 0.6 eV for each Eu atom beyond its usual error, in our test against measurement.", "Beside the open 4f shell of trivalent Ce, Eu or Yb, the gap in r²SCAN usually opens at the 4f levels, and was 4 to 8 times too narrow in our tests on five oxides.", "r²SCAN can choose the wrong magnetic order, or give one to a crystal that really has none."], "caution": "Some of these results are doubtful; see the notes after them.", "values": {"electron_mass_mₑ": "over 50", "electron_masses_by_direction_mₑ": {"in the ab plane": "over 50", "along c": "over 50"}, "electron_density_of_states_mass_mₑ": 27, "effective_density_of_conduction_states_at_300_K_per_cm3": 3.5e+21, "conduction_bottom_at": "zone-boundary point k = (0.5, 0, 0.5)", "distance_to_the_next_conduction_band_of_its_spin_eV": 4.43, "distance_to_the_conduction_bottom_of_the_other_spin_eV": 3.73, "hole_mass_mₑ": "over 50", "hole_masses_by_direction_mₑ": {"in the ab plane": "over 50", "along c": "over 50"}, "hole_density_of_states_mass_mₑ": 31, "effective_density_of_valence_states_at_300_K_per_cm3": 4.4e+21, "valence_top_at": "zone-boundary point k = (0.5, 0, 0.5)", "distance_to_the_next_valence_band_of_its_spin_eV": 0.0, "distance_to_the_valence_top_of_the_other_spin_eV": 1.87}, "structure": {"cell": {"a": 5.71, "c": 16.254}, "sites": [["Na", "3a", 0, 0, 0], ["Na", "6c", 0, 0, 0.3017], ["Eu", "3b", 0, 0, 0.5], ["F", "18f", 0.0192, 0.3036, 0.5909]], "relaxed_in": "r²SCAN", "starting_structure": "a calculated one, made by putting other elements into a structure from the Materials Project or the Crystallography Open Database and relaxing it with the learned potential PET-OMat"}, "ground_state": {"method": "r²SCAN", "program": "dft", "energy_above_hull_meV_per_atom": 74, "magnetic_order": "ferromagnetic", "kind_of_order_is_decided_in_this_method": false}, "notes_on_the_results": {"notes": ["Electrons, whose edge lies at the zone-boundary point k = (0.5, 0, 0.5): 700 mₑ in the ab plane and 160 along c, with a harmonic mean of 330. Their density-of-states mass, that of one band with both spins which would hold as many carriers as all their valleys do, is 26.9 mₑ. At the edge's own wavevector, the next band of its spin lies 5.90 eV higher. Among the states within 0.1 eV of the edge, that vertical distance falls to about 4.43 eV. The other spin's edge lies about 3.73 eV higher.", "Holes, whose edge lies at the zone-boundary point k = (0.5, 0, 0.5): 330 mₑ in the ab plane and 76 along c, with a harmonic mean of 160. Their density-of-states mass, that of one band with both spins which would hold as many carriers as all their valleys do, is 31.1 mₑ. At the edge's own wavevector, the next band of its spin lies 0.05 eV lower. Among the states within 0.1 eV of the edge, that vertical distance falls to zero. The other spin's edge lies about 1.87 eV lower.", "The gap of these bands, 0.96 eV, is well under HSE06's, 5.23, so their edges may be other states than the real ones, or have other shapes.", "The remaining notes are on the crystal's structure and ground state.", "Its Eu has a moment of about 6 μB, which marks it as trivalent, or nearly so. The real trivalent ion has no moment in its ground state, since its orbital moment, which is left out here, cancels its spin. r²SCAN also puts its one empty majority-spin 4f level at or just above the Fermi level, which closes any real gap or makes it far too narrow.", "The magnetic order is undecided, since the lowest states are too close to rank with confidence.", "A distortion to a lower symmetry strains the crystal by up to 0.7% and shifts atoms by up to 0.02 Å, which is averaged out in the structure that is given."], "on_the_method": {"known_error": "We have no test on magnets or on bands as narrow as its electrons' and holes', whose masses depend strongly on the functional, and whose real carriers often hop as small polarons."}}, "run_times": {"this_property": ["r²SCAN single point with band energies, 4 runs (10 atoms, 294 k-points, spin-polarised): from 14 s to 39 s (both of those: bands at 320 k-points) on 16 vCPUs, summing to 89 s.", "BoltzTraP2, band interpolation and Boltzmann transport (10 atoms, 4 bands, 197 irreducible k-points): 6 s on 4 vCPUs (AMD EPYC).", "Together these used 24 vCPU-minutes."]}}